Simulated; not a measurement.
{"formula": "HfRuGa5", "space_group": "P4/mmm", "property": "Bader charges", "method": {"name": "r²SCAN, with Bader's analysis of the density", "program": "our DFT code", "known_error": "In our tests on over 100 crystals, our DFT code's and VASP's mean charges of an element differed by 0.01 e in the median, and by about 0.3 e at most, in perchlorates, where our DFT code's match a calculation with all the electrons."}, "notes": ["Sites are numbered by element in the order of the structure's list, and are given only where an element's atoms differ by 0.05 e or more.", "A Bader charge is not an oxidation state: in a salt it's usually smaller, and in an alloy it also counts how the atoms share the space.", "Our own script averages the atoms' charges, and gives any maximum of the density on a bond between two like atoms of a non-metal or metalloid to those atoms.", "Electrons between the atoms, as in an electride, count as an atom's unless the density has a maximum there.", "The values leave out spin–orbit coupling."], "structure": {"cell": {"a": 4.186, "c": 6.665}, "sites": [["Hf", "1a", 0, 0, 0], ["Ru", "1b", 0, 0, 0.5], ["Ga", "1c", 0.5, 0.5, 0], ["Ga", "4i", 0, 0.5, 0.2968]], "relaxed_in": "r²SCAN", "starting_structure": "a calculated one from the Alexandria database"}, "values": {"mean_charges_e": {"Hf": 1.41, "Ru": -0.96, "Ga": -0.09}, "charges_of_unlike_sites_e": {"Ga1": -0.51, "Ga2": 0.01}, "mean_basin_volumes_Å3": {"Hf": 14.8, "Ru": 18.8, "Ga": 16.6}}, "ground_state": {"method": "r²SCAN", "program": "our DFT code", "energy_above_hull_meV_per_atom": 45, "magnetic_order": "none"}, "run_times": {"this_property": ["Our DFT code, r²SCAN single point with Bader charges (7 atoms, 720 k-points): 21 s on 4 vCPUs (AMD EPYC)."]}}